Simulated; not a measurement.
{"formula": "Ni4Ge3Si", "space_group": "P2_1/m", "property": "lattice thermal conductivity", "of": {"temperature_K": 300}, "method": {"name": "the phonons' Boltzmann equation with three-phonon, four-phonon and isotope scattering but none by electrons, and wave-like tunnelling between branches, on forces from r²SCAN", "program": "The DFT code, phono3py 4.13 and FourPhonon 1.3, with our own scripts for the force constants", "known_error": "In our test on six metals, against the lattice's part in published calculations that have the electrons' scattering, three came within 15% and three were about 2 to 4 times too high, and four carbides and nitrides that we checked for their high values were 4 to 9 times too high."}, "notes": ["The conductivity is the ordered model's. Scattering by disorder is left out, so the disordered alloy's may be several times lower, above all where it mixes unlike masses.", "The conductivity is a mean over directions, for the perfect lattice as it is at 0 K, whether or not that survives to this temperature.", "The force constants were fitted to the forces in 86 randomly displaced supercells, without the long-range forces of Born charges, which need a gap.", "In r²SCAN the crystal has no gap, or one of under 0.1 eV. Heat that electrons carry, which is most of a good metal's, is left out, and so is their scattering of phonons. In our test, InAs, InSb and black phosphorus, whose calculated gaps are under 0.1 eV, came within 13% of their measured conductivities. Cu, TiC and θ-TaN came within 15% of the lattice's part in published calculations that have that scattering, but W was 4 times as high. Al was about 2 to 3.5 times as high as published even without it. TiN, HfN, TaC and NbC, which were checked for their high values, were 4 to 9 times as high as published lattice parts.", "The strongest bonds set the cubic forces' share, which says little of a loosely held atom.", "The carriers' medians are weighted by the heat that each mode carries, and that of the free path needn't be the product of the other two. These medians follow whichever modes still carry the heat, so more scattering can raise them.", "Branches are counted from the lowest at each wavevector.", "The phonons' mesh has 585 wavevectors, and a listed mode's share of the heat is that of all its equivalent wavevectors together. The modes nearest Γ also stand for the longer waves that the mesh misses, so their shares, and those of the lowest frequencies, depend on the mesh.", "Tunnelling between branches is in the conductivity, and is left out of the shares of the heat and of the medians. Tunnelling isn't calculated again for any figure in grains, with one isotope or without four-phonon scattering.", "The grains' walls are taken to scatter every phonon.", "The heat capacity and the diffusivity too are the vibrations' alone.", "The supercells' electrons are smeared by 0.2 eV, which weakens any anomaly that comes from the Fermi surface.", "Wavevectors q are in the reciprocal axes of the conventional cell."], "values": {"conductivity_W_per_m_K": 6.1, "conductivity_by_axis_W_per_m_K": {"a": 7.0, "b": 5.8, "c": 5.5}, "isotopically_pure_conductivity_W_per_m_K": 6.2, "conductivity_in_100_nm_grains_W_per_m_K": 4.3, "lattice_thermal_diffusivity_mm2_per_s": 2.1, "isochoric_heat_capacity_MJ_per_m3_K": 2.94, "heat_carriers": {"median_free_path_nm": 27, "median_speed_km_per_s": 3.0, "median_lifetime_ps": 8.0, "percent_of_heat_capacity_that_carries_half_the_heat": 0.95}, "frequency_below_which_heat_is_carried_cm-1": {"50%": 69, "90%": 145}, "percent_of_heat_by_frequency_cm-1": {"0 to 20": 2, "20 to 40": 25, "40 to 60": 17, "60 to 80": 16, "80 to 100": 16, "100 to 120": 8, "120 to 140": 5, "140 to 160": 3, "160 to 180": 3, "over 180": 5}, "percent_of_heat_by_branch": {"1": 23, "2": 16, "3": 23, "4": 8, "5": 8, "6": 4, "7 to 48": 19}, "modes_that_carry_the_most_heat": [{"branch": 3, "at": "q = (0, 0, 1/5)", "equivalent_wavevectors": 2, "frequency_cm-1": 30, "speed_km_per_s": 5.1, "lifetime_ps": 74, "percent_of_heat": 3.3}, {"branch": 3, "at": "q = (1/9, 0, 0)", "equivalent_wavevectors": 2, "frequency_cm-1": 39, "speed_km_per_s": 5.5, "lifetime_ps": 48, "percent_of_heat": 3.3}, {"branch": 3, "at": "q = (0, 1/13, 0)", "equivalent_wavevectors": 2, "frequency_cm-1": 38, "speed_km_per_s": 5.0, "lifetime_ps": 52, "percent_of_heat": 3.2}, {"branch": 3, "at": "q = (0, 1/13, 1/5)", "equivalent_wavevectors": 4, "frequency_cm-1": 52, "speed_km_per_s": 5.3, "lifetime_ps": 23, "percent_of_heat": 2.4}, {"branch": 1, "at": "q = (0, 1/13, 1/5)", "equivalent_wavevectors": 4, "frequency_cm-1": 23, "speed_km_per_s": 2.5, "lifetime_ps": 68, "percent_of_heat": 1.6}, {"branch": 1, "at": "q = (0, 0, 1/5)", "equivalent_wavevectors": 2, "frequency_cm-1": 19, "speed_km_per_s": 3.2, "lifetime_ps": 85, "percent_of_heat": 1.6}, {"branch": 1, "at": "q = (0, 1/13, 0)", "equivalent_wavevectors": 2, "frequency_cm-1": 24, "speed_km_per_s": 3.2, "lifetime_ps": 52, "percent_of_heat": 1.3}, {"branch": 3, "at": "q = (1/9, 1/13, 0)", "equivalent_wavevectors": 4, "frequency_cm-1": 63, "speed_km_per_s": 5.9, "lifetime_ps": 9.3, "percent_of_heat": 1.2}], "heat_capacity_weighted_anharmonic_linewidth_percent_of_frequency": 1.3, "cubic_forces_at_classical_thermal_displacements_percent_of_harmonic": 20, "four_phonon_percent_of_heat_carrying_phonons_scattering": 4, "tunnelling_percent_of_conductivity": 5}, "structure": {"cell": {"a": 5.28, "b": 3.406, "c": 11.514, "beta": 90.03}, "sites": [["Ni", "2e", 0.001, 0.25, 0.0984], ["Ni", "2e", 0.482, 0.25, 0.1567], ["Ni", "2e", 0.502, 0.25, 0.6577], ["Ni", "2e", 0.9933, 0.25, 0.5986], ["Ge", "2e", 0.3103, 0.25, 0.4579], ["Ge", "2e", 0.3122, 0.25, 0.9554], ["Ge", "2e", 0.8114, 0.25, 0.2903], ["Si", "2e", 0.8144, 0.25, 0.7921]], "relaxed_in": "r²SCAN", "starting_structure": "an ordered model of a disordered alloy, made by putting other elements into a structure from the Materials Project or the Crystallography Open Database and relaxing it with the learned potential PET-OMat"}, "ground_state": {"method": "r²SCAN", "program": "dft", "energy_above_hull_meV_per_atom": 21, "magnetic_order": "none"}, "notes_on_the_results": {"notes": ["The conductivity would be 4% higher without four-phonon scattering, and unchanged in the relaxation-time approximation.", "Our own correction for the longest sound waves, which phono3py's mesh samples poorly, gives 12% of the conductivity.", "A separate calculation of its harmonic spectrum, by frozen waves, found no imaginary mode at its own wavevectors."]}, "run_times": {"this_property": ["Drawing of randomly displaced supercells: 1 s on 4 vCPUs (Intel Xeon).", "r²SCAN single point, 90 runs: from 27 s (48 atoms, 24 k-points) to 1.9 min (80 atoms, 36 k-points) on 16 vCPUs (AMD EPYC), summing to 87 min.", "phono3py and FourPhonon, phonon Boltzmann transport with three-phonon scattering and randomly sampled four-phonon processes, after a fit of force constants to given forces (16 atoms, 585 three-phonon q-points): 11 min on 16 vCPUs (Intel Xeon).", "Together these used 26 vCPU-hours."]}}